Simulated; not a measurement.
{"formula": "Sc5PS5", "space_group": "C2/m", "property": "electric field gradients and quadrupole couplings", "method": {"name": "r²SCAN", "program": "dft", "known_error": "In our tests on 74 crystals, 83 quadrupole couplings of various elements lay typically 10% from the measured ones, and within 25% four times in five, though small ones can be far off."}, "notes": ["The gradients are for atoms at rest. Vzz is the tensor's principal value of largest size. A coupling is the size of eQVzz/h, for the isotope's tabulated quadrupole moment Q (Stone, IAEA, INDC(NDS)-0833, 2021). A site's number counts its element's sites in the structure's order."], "caution": "Some of these results are doubtful; see the notes after them.", "structure": {"cell": {"a": 11.688, "b": 5.209, "c": 7.362, "beta": 108.35}, "sites": [["Sc", "2a", 0, 0, 0], ["Sc", "4i", 0.3367, 0, 0.6655], ["Sc", "4i", 0.3406, 0, 0.1738], ["P", "2b", 0, 0.5, 0], ["S", "2d", 0, 0.5, 0.5], ["S", "4i", 0.1698, 0, 0.3327], ["S", "4i", 0.171, 0, 0.8391]], "relaxed_in": "r²SCAN", "starting_structure": "a calculated one from the Alexandria database"}, "values": {"sites": {"Sc1": {"Vzz_1e21_V_per_m2": -2.74, "asymmetry": 0.13, "Vzz_axis": "along b (towards a neighbouring P)", "isotope": "45Sc", "quadrupole_coupling_size_MHz": 14.6, "highest_NQR_line_MHz": 3.12}, "Sc2": {"Vzz_1e21_V_per_m2": -1.29, "asymmetry": 0.35, "Vzz_axis": "along its bonds to P and S", "isotope": "45Sc", "quadrupole_coupling_size_MHz": 6.85, "highest_NQR_line_MHz": 1.45}, "Sc3": {"Vzz_1e21_V_per_m2": 1.93, "asymmetry": 0.78, "Vzz_axis": "along b (towards a neighbouring S)", "isotope": "45Sc", "quadrupole_coupling_size_MHz": 10.3, "highest_NQR_line_MHz": 2.06}, "P": {"Vzz_1e21_V_per_m2": -0.64, "asymmetry": 0.92}, "S1": {"Vzz_1e21_V_per_m2": -3.69, "asymmetry": 0.28, "isotope": "33S", "quadrupole_coupling_size_MHz": 6.19, "highest_NQR_line_MHz": 3.14}, "S2": {"Vzz_1e21_V_per_m2": -1.69, "asymmetry": 0.22, "isotope": "33S", "quadrupole_coupling_size_MHz": 2.84, "highest_NQR_line_MHz": 1.43}, "S3": {"Vzz_1e21_V_per_m2": -1.9, "asymmetry": 0.15, "isotope": "33S", "quadrupole_coupling_size_MHz": 3.18, "highest_NQR_line_MHz": 1.6}}}, "ground_state": {"method": "r²SCAN", "program": "dft", "energy_above_hull_meV_per_atom": 0, "magnetic_order": "none"}, "notes_on_the_results": {"notes": ["At P, S1, S2 and S3, a coarser mesh of k-points may change the gradient by up to a quarter, or by 0.04 × 10²¹ V/m² where it is small.", "Where the asymmetry is near 1, Vzz's sign and axis say little."]}, "run_times": {"this_property": ["r²SCAN single point with electric field gradients, 2 runs (11 atoms): 11 s (450 k-points) and 15 s (972 k-points) on 16 vCPUs (AMD EPYC)."]}}